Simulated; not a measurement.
{"formula": "C6H12PON3", "space_group": "R3m", "property": "relaxed structure and formation energy", "method": {"name": "r²SCAN+rVV10", "program": "dft", "known_error": "On molecular and organic crystals with hydrogen in our tests, none with a Hubbard U, it put 14 formation energies 0.1 eV per atom below their measured enthalpies, and made volumes 5% too small, on average. Its competing phases and elements may have used any of our builds. Put on one zero, their energies agreed within 0.13 meV per atom in nine of ten, but about one magnetic run in fifty ended in another state."}, "notes": ["A learned potential took the relaxation's first steps, and DFT finished it. No distortion of lower symmetry was looked for, except any that an order of spins or orbitals brings, so the crystal may be unstable against one.", "The hull is built from a list of measured and predicted phases of these elements, in the same method. Most of those were relaxed by a learned potential and then loosely by DFT, which in a few left the potential's cell as it was.", "The formation energy leaves out zero-point energy, which matters with so much hydrogen.", "The cohesive energy is relative to free atoms, and not to free molecules.", "An organic compound can lie far above the hull and still keep, since its bonds change only over high barriers.", "A label such as C1 counts that element's sites, in the structure's order.", "The formation energy is relative to graphite, H₂ molecules, black P (measured enthalpies usually start from red P or else from white P, which lies higher), O₂ molecules and N₂ molecules.", "Our list of phases has no other structure of this formula, so none was compared.", "In a crystal of molecules, the gap in r²SCAN+rVV10 was typically 35 to 45% narrower than by G₀W₀ in our tests."], "values": {"formation_energy_eV_per_atom": -0.191, "energy_above_hull_meV_per_atom": 225, "cohesive_energy_eV_per_atom": 4.32, "band_gap_eV": 4.35, "gap_is_direct": false, "least_direct_gap_eV": 4.5, "density_g_per_cm3": 1.63, "volume_Å3_per_atom": 7.67, "magnetic_order": "none", "dimensions_of_bonding": 0, "is_polar": true, "nearest_neighbours_Å": {"C–H": 1.09, "C–N": 1.47, "P–O": 1.5}, "neighbours": {"C1": "2 H at 1.09 Å (110° apart) and 2 N at 1.47 Å (N–C–N 114°)", "C2": "2 H at 1.09 Å (109° apart), 1 N at 1.48 Å and 1 P at 1.83 Å (N–C–P 110°)", "H1, H2 and H3": "1 C at 1.09 Å", "P": "1 O at 1.50 Å and 3 C at 1.83 Å", "O": "1 P at 1.50 Å", "N": "3 C (2 at 1.47 and 1 at 1.48 Å)"}, "lowest_mixture_of_other_formulas": [{"formula": "CH4", "space_group": "I-43m", "share_of_atoms": 0.326, "formation_energy_eV_per_atom": -0.258, "structure_is_from": "the Materials Project"}, {"formula": "NH4PO2N2H4", "space_group": "P2_1/c", "share_of_atoms": 0.304, "formation_energy_eV_per_atom": -0.828, "structure_is_from": "the Materials Project"}, {"formula": "C", "share_of_atoms": 0.196}, {"formula": "P3N9H12", "space_group": "P2_1/c", "share_of_atoms": 0.174, "formation_energy_eV_per_atom": -0.457, "structure_is_from": "the Materials Project"}], "energy_above_that_mixture_meV_per_atom": 225}, "measured": ["Measured at an unlisted temperature: a = 9.280 Å and c = 7.301 Å (Marsh et al., Acta Crystallographica B, 2002; COD 2103181). The relaxed volume is 2.8% smaller. In the measured cell, the relaxed fractional coordinates put every atom but H within 0.04 Å of its measured place, and every H within 0.18 Å. A measured place of H is often rough, above all where it was found with X-rays, which hardly see H and put it too near the atom that it is bonded to.", "Measured: volume 7.89 Å³/atom (diffraction)."], "structure": {"cell": {"a": 9.167, "c": 7.276}, "sites": [["C", "9b", 0.0866, 0.9134, 0], ["C", "9b", 0.2315, 0.7685, 0.4043], ["H", "9b", 0.0856, 0.9144, 0.1501], ["H", "9b", 0.1516, 0.8484, 0.9501], ["H", "18c", 0.0989, 0.3922, 0.364], ["P", "3a", 0, 0, 0.6214], ["O", "3a", 0, 0, 0.4158], ["N", "9b", 0.2438, 0.7562, 0.6055]], "relaxed_in": "r²SCAN+rVV10", "before_relaxation": {"source": "a measured one from the Crystallography Open Database", "space_group": "R3m", "cell": {"a": 9.28, "c": 7.301}, "sites": [["C", "9b", 0.0855, 0.9145, 0], ["C", "9b", 0.2332, 0.7668, 0.4063], ["H", "9b", 0.0825, 0.9175, 0.1293], ["H", "9b", 0.1449, 0.8551, 0.9377], ["H", "18c", 0.1183, 0.4025, 0.3705], ["P", "3a", 0, 0, 0.6241], ["O", "3a", 0, 0, 0.4219], ["N", "9b", 0.2451, 0.7549, 0.6062]]}}, "notes_on_the_results": {"notes": ["The strongest bonds, judged by their lengths, form separate C₆H₁₂PON₃ groups, and the shortest contact between those is H–O at 2.36 Å. Between atoms other than H it is C–O at 3.32 Å.", "The relaxed crystal is itself among the listed phases, and the Materials Project or the COD lists a sample in its space group.", "No moments survive from a start with parallel spins.", "The band gap is indirect, from the zone-boundary point k = (0, 1, 0.5) to a point near k = (0, 1, 0.05). The least direct gap lies at a point near k = (0, 1, 0.15). Here k is in the reciprocal axes of the conventional cell."]}, "run_times": {"relaxation_and_ground_state": ["r²SCAN+rVV10 single point (23 atoms, 54 k-points, spin-polarised): 25 s on 4 vCPUs (Intel Xeon).", "r²SCAN+rVV10 relaxation, 2 runs (23 atoms): 8 s (54 k-points, 10 steps) and 10 s (208 k-points, 2 steps) on 16 vCPUs.", "r²SCAN+rVV10 single point with band energies, 2 runs (23 atoms, 4×4×4 k-mesh): 8 s (bands at 48 k-points) and 9 s (bands at 64 k-points) on 16 vCPUs (Intel Xeon).", "r²SCAN+rVV10 single point with band energies (23 atoms, 4×4×4 k-mesh, bands at 18 k-points): 20 s on 4 vCPUs (Intel Xeon).", "Together these used 12 vCPU-minutes."]}}